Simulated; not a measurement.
{"film": "amorphous In–Ga oxide (In:Ga = 1:5)", "defect": "an oxygen vacancy", "method": "Plane-wave PAW DFT in VASP 6.6.1, with the potentials In_d, Ga_d_GW, Zn, O and H, at 450 eV, in a periodic amorphous cell of about 72 metal atoms, made self-consistent at the one k-point (¼, ¼, ¼). Each run begins with a rough one in PBEsol, which in a charged cell gives a BRMIX warning, as it starts from neutral atoms. Every run is a single point at a structure that r²SCAN relaxed in our DFT code, in a cell that a learned potential had quenched. A defect's structure is a minimum from a search about one site. It needn't be the lowest there, nor its charge the stable one. The cell has one defect for about 100 O, and a uniform background cancels any charge. Its O are matched to the perfect film's by the least movement, which also names any vacant site, and a distance from the defect is from the nearest of that site and its H. r²SCAN and LAK are meta-GGAs, and HSE06 is a screened hybrid. A hyperfine coupling, as ESR or ENDOR sees it, is between the cell's one unpaired electron and a nucleus, with the atoms at rest, scalar relativity and no spin–orbit coupling. It has an isotropic (Fermi contact) part and a dipolar one, and its principal values include both. The core's polarisation is included for O, and left out for the metals. The nuclear g-factors are 5.586 for ¹H, −0.758 for ¹⁷O, 1.231 for ¹¹⁵In, 1.344 for ⁶⁹Ga and 0.350 for ⁶⁷Zn, from PySCF's table. An atom's spin is that within its own sphere, so the atoms' spins add up to less than one, and H's small sphere holds only about 37% of a neutral H atom's. The spread is the share of the atoms over which the spin lies, by the participation ratio of their spins' sizes. The pattern's standard deviation is that in field of all the ESR lines together, resolved splittings included, from the couplings of all the cell's In, Ga and H, taken as those isotopes, over all directions, at a g of 2 and in a much greater field. It isn't one line's width, and where one nucleus gives most of it, ESR may see separate lines. In, Ga and Zn count as bonded to O within 2.65, 2.35 and 2.5 Å, and to H within 2.45, 2.2 and 2.25, and H to O within 1.3.", "film's_making": "The film is modelled by 8 cubic, periodic and stoichiometric cells of 180 atoms, with no surface and no hydrogen of their own. A learned potential cooled each from a melt, at 10 K/ps from 1,900 to 700 K, at no pressure. r²SCAN relaxed the cells to zero pressure, though a cube keeps a shear stress of about 1 GPa, and aged them: it put a vacancy (neutral, and +2) or a proton at each O, or a hydride beside each metal atom, relaxed, undid that and relaxed again, and kept any form that was over 0.04 eV lower with no O–O or metal–metal bond. A wider search can still find lower ones. A sputtered or ALD film isn't made so, and its structure may differ.", "known_errors": "Such a form is almost never the stable one, and many sites have none. Of about 2,100, 99% lay over the mean of the two neighbouring charges in HSE06, and a neutral H atom by 1.7 to 3.2 eV. In eight small radicals in r²SCAN, each element's largest principal values were on average within 3% of those of PySCF with all electrons. In another, whose spin lies in a p orbital of O, r²SCAN's isotropic part there was 50% too large, and HSE06's 4%. At a Zn with spin in its d shell, the core's term that is left out can exceed the isotropic coupling. In six defects' cells in r²SCAN, four k-points moved the largest isotropic coupling by at most 3%, though in three the gap closed, so a larger cell, which wasn't tried, might not hold the electron so. LAK's and HSE06's values are at r²SCAN's structure, and would differ at their own. No second code has repeated a film.", "lab_check": "Against the largest principal values at ten nuclei, of interstitial Zn in ZnSe, H in CaF₂, muonium in MgO and the radicals ZnH, GaO and InO, HSE06's median miss was 5%, with eight within 30%, which passes our bars of 15% and three quarters. r²SCAN's was 5%, and LAK's 6%. But the only Ga and In among them, in GaO and InO, were 46 and 68% too small in HSE06, 30 and 44% in r²SCAN, and 10 and 12% in LAK. We found no measured coupling of a vacancy, or in a film.", "series": "Hyperfine couplings: oxygen vacancies in amorphous In–Ga oxide (In:Ga = 1:5)", "cell": {"name": "cell 6, site 127", "atoms_with_no_defect": "In12 Ga60 O108", "side_Å": 13.13, "film's_density_g/cm³": 5.5}, "charge": "+1", "metals_about_the_vacant_site_in_the_perfect_film": "InGa2", "atoms_within_4_Å_of_the_defect_or_described_below,_by_their_numbers_in_this_cell,_xyz_in_Å": "the vacant site: 0.00 0.00 0.00; Ga 63: 0.32 0.91 -1.82; In 7: -1.07 1.55 0.99; O 143: -0.08 2.34 -0.76; Ga 13: 0.60 -2.57 0.22; O 104: 1.78 -0.17 -2.09; O 176: 2.08 -1.73 0.75; Ga 41: 2.65 0.05 1.07; O 100: -1.01 -2.43 1.12; O 135: -1.29 0.40 -2.64; O 73: 1.67 0.69 2.43; O 165: -2.99 0.88 0.21; O 158: -1.50 0.28 2.73; O 144: 2.86 1.36 -0.21; O 114: 0.67 -2.71 -1.59; Ga 42: -1.30 -1.53 2.73; O 103: -0.18 2.81 2.48; Ga 68: 2.24 -2.07 -2.50; In 6: -1.39 2.30 -3.67; Ga 25: 0.59 4.12 -0.80", "about_this_form": ["In r²SCAN this form's highest filled level lies over the conduction edge or within 0.6 eV of it, so in a larger cell the band may take its electrons."], "electrons": "one more than O²⁻, OH⁻, H⁻ and H₂ need", "spin's_spread": {"r²SCAN": 0.078, "LAK": 0.072, "HSE06": 0.052}, "atom_with_the_most_spin_in_its_sphere": {"r²SCAN": "In 7", "LAK": "In 7", "HSE06": "In 7"}, "nuclei,_which_are_any_H_and_the_atoms_with_the_most_spin_or_contact_density": [{"nucleus": "¹¹⁵In of atom 7", "neighbours": "O at 2.14, 2.16, 2.18, 2.20 and 2.25 Å; nearest metal Ga at 2.96 Å", "from_the_defect_Å": 2.13, "in_the_perfect_film": "O at 2.12, 2.14, 2.19, 2.21, 2.22 and 2.25 Å; nearest metal Ga at 2.95 Å", "moved_from_there_Å": 0.03, "spin_in_s,_p_and_d": {"r²SCAN": "0.090 0.037 0.004", "LAK": "0.094 0.040 0.003", "HSE06": "0.111 0.040 0.006"}, "isotropic_coupling_MHz": {"r²SCAN": 2830, "LAK": 2714, "HSE06": 3208}, "principal_values_MHz": {"r²SCAN": [2789, 2791, 2912], "LAK": [2667, 2671, 2805], "HSE06": [3161, 3163, 3301]}}, {"nucleus": "¹⁷O of atom 143", "neighbours_(and_how_many_O_each_metal_has)": "Ga at 1.83 Å (4 O), Ga at 1.90 Å (4 O), In at 2.16 Å (5 O)", "from_the_defect_Å": 2.46, "in_the_perfect_film": "Ga at 1.86 Å (5 O), Ga at 1.87 Å (4 O), In at 2.22 Å (6 O)", "moved_from_there_Å": 0.19, "spin_in_s,_p_and_d": {"r²SCAN": "0.016 0.038 0.000", "LAK": "0.015 0.045 0.000", "HSE06": "0.018 0.040 0.000"}, "isotropic_coupling_MHz": {"r²SCAN": -147, "LAK": -147, "HSE06": -168}, "principal_values_MHz": {"r²SCAN": [-138, -140, -163], "LAK": [-138, -139, -163], "HSE06": [-158, -160, -187]}}, {"nucleus": "⁶⁹Ga of atom 63", "neighbours": "O at 1.83, 1.83, 1.88 and 1.98 Å; nearest metal Ga at 2.81 Å", "from_the_defect_Å": 2.06, "in_the_perfect_film": "O at 1.86, 1.86, 1.90, 1.91 and 2.14 Å; nearest metal Ga at 2.92 Å", "moved_from_there_Å": 0.17, "spin_in_s,_p_and_d": {"r²SCAN": "0.020 0.012 0.005", "LAK": "0.019 0.010 0.006", "HSE06": "0.021 0.013 0.006"}, "isotropic_coupling_MHz": {"r²SCAN": 405, "LAK": 386, "HSE06": 405}, "principal_values_MHz": {"r²SCAN": [393, 395, 426], "LAK": [373, 375, 411], "HSE06": [393, 395, 428]}}, {"nucleus": "¹⁷O of atom 165", "neighbours_(and_how_many_O_each_metal_has)": "Ga at 1.83 Å (4 O), Ga at 1.85 Å (4 O), In at 2.18 Å (5 O)", "from_the_defect_Å": 3.12, "in_the_perfect_film": "Ga at 1.83 Å (4 O), Ga at 1.84 Å (4 O), In at 2.19 Å (6 O)", "moved_from_there_Å": 0.04, "spin_in_s,_p_and_d": {"r²SCAN": "0.007 0.013 0.000", "LAK": "0.007 0.016 0.000", "HSE06": "0.007 0.014 0.000"}, "isotropic_coupling_MHz": {"r²SCAN": -61.8, "LAK": -61.3, "HSE06": -68.2}, "principal_values_MHz": {"r²SCAN": [-59.0, -59.2, -67.2], "LAK": [-58.2, -58.6, -67.2], "HSE06": [-65.2, -65.3, -74.0]}}, {"nucleus": "⁶⁹Ga of atom 25", "neighbours": "O at 1.76, 1.83, 1.85 and 1.90 Å; nearest metal Ga at 2.97 Å", "from_the_defect_Å": 4.24, "in_the_perfect_film": "O at 1.77, 1.84, 1.86 and 1.87 Å; nearest metal Ga at 2.99 Å", "moved_from_there_Å": 0.08, "spin_in_s,_p_and_d": {"r²SCAN": "0.008 0.007 0.001", "LAK": "0.008 0.007 0.001", "HSE06": "0.008 0.008 0.001"}, "isotropic_coupling_MHz": {"r²SCAN": 158, "LAK": 149, "HSE06": 160}, "principal_values_MHz": {"r²SCAN": [153, 153, 168], "LAK": [144, 144, 160], "HSE06": [154, 155, 171]}}, {"nucleus": "¹¹⁵In of atom 6", "neighbours": "O at 2.10, 2.11, 2.17, 2.22, 2.24 and 2.39 Å; nearest metal Ga at 2.88 Å", "from_the_defect_Å": 4.55, "in_the_perfect_film": "O at 2.11, 2.11, 2.13, 2.19, 2.21 and 2.46 Å; nearest metal Ga at 2.94 Å", "moved_from_there_Å": 0.07, "spin_in_s,_p_and_d": {"r²SCAN": "0.006 0.000 0.000", "LAK": "0.006 0.000 0.000", "HSE06": "0.006 0.001 0.000"}, "isotropic_coupling_MHz": {"r²SCAN": 203, "LAK": 170, "HSE06": 172}, "principal_values_MHz": {"r²SCAN": [202, 203, 204], "LAK": [169, 170, 171], "HSE06": [172, 172, 174]}}], "ESR_pattern's_standard_deviation_mT": {"whole": {"r²SCAN": 292.8, "LAK": 280.3, "HSE06": 330.7}, "without_the_nucleus_that_adds_most": {"r²SCAN": 36.8, "LAK": 31.1, "HSE06": 30.6}}, "run_times": ["r²SCAN single point with spin, and hyperfine couplings, in VASP (179 atoms): 1,823 s on 16 vCPUs (Intel Xeon).", "LAK single point with spin, and hyperfine couplings, in VASP (179 atoms): 2,755 s on 16 vCPUs (AMD EPYC).", "HSE06 single point with spin, and hyperfine couplings, in VASP (179 atoms): 4,322 s on 32 vCPUs (AMD EPYC)."]}